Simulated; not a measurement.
{"step": "a step that breaks Ga142–N267 and N267–H270 and forms Al141–N267 and Ga149–H270, on a path with more than one move of the atoms, which the search gave in place of Ga• + NH₃ → Ga–NH₂ + H", "site": "a dangling bond on Ga, backed by three N", "place": "0.6 Å into the Al₀.₂₅Ga₀.₇₅N from interface 1, the metal face, (0001), of Al₀.₂₅Ga₀.₇₅N under SiO₂", "stack": "SiO₂ on the polar faces of Al₀.₂₅Ga₀.₇₅N", "model": "The clean cell has 266 atoms and is 11.5 × 11.5 Å in the plane. It repeats 12 Å of Al₀.₂₅Ga₀.₇₅N and 13 Å of amorphous SiO₂, with no vacuum. In the plane the Al₀.₂₅Ga₀.₇₅N has r²SCAN's lattice constant of GaN (a = 3.184 Å). About a quarter of each plane's cations are Al, at random, but its band edges are an ordered alloy's. The film is one small, fully bonded network of about 2.3 g/cm³, which stands in for the glass. Interface 1 has nine Ga–O and three Al–O bonds to the film. Interface 2 has seven N–Si and four N–Ga bonds to the film, with four Ga atoms in the film beside it. Both faces' bonding was chosen by counting electrons, to fill every bond and to offset the crystal's polarisation. The cell has one threefold Al atom and three threefold O atoms. The cell began with the bonds of a model of SiO₂ on the polar faces of GaN. That is one of 48 networks that were annealed by switching bonds under a model of springs, with six H atoms on chosen sorts of site. The learned potential PET-MAD relaxed the lowest, and r²SCAN chose among eight for a low energy, a clean gap, a small field in the channel and a usual density. The cell was aged until 47 anneals and pushes with PET-MAD proposed nothing that r²SCAN put 0.01 eV lower. r²SCAN then relaxed its atoms and its period. A real interface has many local structures, and this is only one.", "method": "Plane-wave PAW DFT in our DFT code, with waves that fade out about a cutoff of 510 eV and end at 561, the one k-point (¼, ¼, ¼) and 0.01 eV of Gaussian smearing. A model of springs sketched routes for this step, with its possible partners and the sides from which they meet. A learned potential followed those, and proposed 2 routes. The meta-GGA r²SCAN took a single point at each one's top, and relaxed the ends of each, with all atoms free in a fixed lattice. It ran a climbing-image nudged elastic band of five inner images on 1 of them. The screened hybrid HSE06 then relaxed that route's ends and band again. The values in the double range-separated hybrid HISS and the long-range corrected hybrid LC-ωPBE are single points on HSE06's structures. The values in r²SCAN+rVV10 and the GGA RPBE are single points on r²SCAN's structures. The periodic images of each stage's fitted dipole are removed by this study's own model of layered dielectrics. Every functional's start, top and end were solved with a search for lower electronic states. This is one step at one site of one model, and another mechanism can be lower. The energies have no vibrations, tunnelling or temperature.", "known_errors": "Against 10 measured activation energies of H₂'s reaction with dangling bonds and of the H's loss, with zero-point terms, HSE06 was 0.35 eV off on average (16% of their size). That missed our marks, but beat predicting no change between like cases. The others' mean misses were: HISS 0.36 eV (17%), r²SCAN 0.39 eV (18%). At the Si and Ge of a channel, its barriers counted from H₂ in the gas were on average 0.33 eV too low (21%), and its energies to free an H atom 0.48 eV too high (18%). Some of the measured barriers count from H₂ dissolved in the oxide, which could move that first error by 0.1 eV (6%) either way. Those are all in Si, SiGe, SiC or SiO₂, and no other material's, passivant's or step's energy was checked. In 162 cases drawn at random, a wider search from another seed found a top over 0.1 eV lower in r²SCAN for 11, by up to 1.05 eV (65% of its barrier). In 124 cases, VASP's r²SCAN barrier on the same structures differed by 0.01 eV on average (0.9%). A site alone was relaxed once from the clean stack's structure, with no search for lower forms. ", "notes": ["The path was begun for the named step, so a more direct one between these ends can be much lower.", "In HSE06 the molecule starts bonded to Ga142, 1.31 eV under the separated parts, so the barrier from the start includes freeing it from there.", "In HSE06 and r²SCAN the H that is given off ends bonded to Ga149, and not as a free atom.", "In HSE06 and r²SCAN the program warned that an end may lie above its minimum, which would make the barrier from it too low.", "In HSE06 the path from the end has to climb at least 0.99 eV out of a well past the top, which is more than its barrier. So no rate is given that way.", "In HSE06 the path passes a well of at least 0.99 eV, so it is more than one step, and only one of its tops was climbed.", "In HSE06 the path dips at least 0.46 eV under its start on that side of the top, so the barrier from that dip is higher.", "In r²SCAN the path passes a well of at least 1.13 eV, so it is more than one step, and only one of its tops was climbed.", "In r²SCAN the path dips at least 1.13 eV under its end on that side of the top, so the barrier from that dip is higher.", "In RPBE the top's final energy lies 0.03 eV under an end's, which stands for it."], "conventions": "The reaction energy is the end's less the start's. Each is this route's own local minimum, with the reactants or the products side by side, and their lowest form can lie well under it. Atoms keep their numbers in the clean stack, but for added ones and the site's own H, which follow those, and z runs across the layers. Each near atom is given in one periodic image, so a bond may cross the cell's edge. An IAO charge is an atom's charge in our DFT code's intrinsic atomic orbitals.", "bonds_in_HSE06": {"broken": ["Ga142–N267", "N267–H270"], "formed": ["Al141–N267", "Ga149–H270"]}, "reaction_energy_eV": {"HSE06": 0.91, "HISS": 0.85, "LC-ωPBE": 0.87, "r²SCAN": 0.77, "RPBE": 0.85}, "paths": {"HSE06": {"distance_along_it_angstrom": [0.0, 2.54, 5.28, 7.36, 9.9, 11.92, 13.44], "uncorrected_energy_eV": [0.0, 0.53, 0.02, -0.46, -0.46, 1.1, 0.91], "lengths_angstrom": {"Al141–N267": [4.0, 3.38, 2.02, 1.93, 1.92, 1.91, 1.92], "Ga142–N267": [2.0, 2.11, 3.3, 3.73, 3.74, 3.56, 3.83], "Ga149–N267": [3.34, 2.97, 2.98, 3.28, 3.29, 3.05, 3.35], "Ga149–H270": [3.16, 2.29, 2.49, 3.17, 2.76, 1.58, 1.54], "N267–H270": [1.02, 1.03, 1.02, 1.04, 1.02, 2.18, 2.79]}}, "r²SCAN": {"distance_along_it_angstrom": [0.0, 1.78, 3.66, 6.09, 7.41, 9.21, 11.18], "uncorrected_energy_eV": [0.0, 0.28, 1.04, -0.25, -0.36, -0.06, 0.77], "lengths_angstrom": {"Al141–N267": [3.99, 3.59, 2.86, 1.96, 1.93, 1.97, 1.91], "Ga142–N267": [2.0, 2.05, 2.69, 3.5, 3.75, 3.45, 3.82], "Ga149–N267": [3.35, 3.05, 2.81, 3.12, 3.33, 2.98, 3.36], "Ga149–H270": [3.16, 2.43, 2.39, 2.65, 2.81, 2.16, 1.54], "N267–H270": [1.02, 1.03, 1.02, 1.02, 1.02, 1.05, 2.81]}}}, "hydrogen's_vibrations_in_r²SCAN": {"moving_atoms_with_all_others_held": ["H270"], "harmonic_modes_per_cm": {"start": [1104, 1241, 3306], "top": [937, 1245, 3248], "end": [637, 697, 2042]}, "note": "The top's unstable mode needs atoms that are held here, so it isn't among these, and the top's zero-point term keeps a mode too many.", "zero_point_energy_to_add_eV": {"barrier": {"H": -0.014, "D": -0.01}, "reverse_barrier": {"H": 0.127, "D": 0.09}, "reaction_energy": {"H": -0.141, "D": -0.1}}}, "electrons_in_HSE06": {"gap of Al₀.₂₅Ga₀.₇₅N, eV": 3.72, "start": {"iao_charges": {"N267": -0.68, "H268": 0.35, "H269": 0.34, "H270": 0.33, "Ga149": 0.59}, "hirshfeld_spins": {"Ga149": 0.51}, "localised orbitals over the valence edge of Al₀.₂₅Ga₀.₇₅N": [{"eV": 2.37, "spin": "up", "filling": 1.0, "largest_shares": {"Ga149": 0.46, "N135": 0.09, "N123": 0.08, "N133": 0.07}}, {"eV": 4.18, "spin": "down", "filling": 0.0, "largest_shares": {"Ga149": 0.17, "N123": 0.04, "N135": 0.04, "Al141": 0.04}}]}, "top": {"iao_charges": {"N267": -0.52, "H268": 0.33, "H269": 0.34, "H270": -0.08, "Ga149": 0.7}, "hirshfeld_spins": {"N267": 0.69}, "localised orbitals over the valence edge of Al₀.₂₅Ga₀.₇₅N": [{"eV": -0.27, "spin": "up", "filling": 1.0, "largest_shares": {"H270": 0.15, "H156": 0.12, "N135": 0.05, "N122": 0.05}}, {"eV": 2.45, "spin": "down", "filling": 0.0, "largest_shares": {"N267": 0.54, "H270": 0.12}}]}, "end": {"iao_charges": {"N267": -0.49, "H268": 0.34, "H269": 0.34, "H270": -0.12, "Ga149": 0.67}, "hirshfeld_spins": {"N267": 0.73}, "localised orbitals over the valence edge of Al₀.₂₅Ga₀.₇₅N": [{"eV": 2.71, "spin": "down", "filling": 0.0, "largest_shares": {"N267": 0.59, "O152": 0.1}}]}}, "ends_in_HSE06": {"start": [{"atom": "N267", "bonds_angstrom": {"H269": 1.014, "H268": 1.015, "H270": 1.019, "Ga142": 2.002}, "bond_angles_degrees": [105.7, 106.2, 106.9, 110.6, 113.2, 113.7]}, {"atom": "H268", "bonds_angstrom": {"N267": 1.015}}, {"atom": "H269", "bonds_angstrom": {"N267": 1.014}}, {"atom": "H270", "bonds_angstrom": {"N267": 1.019}}, {"atom": "Ga149", "bonds_angstrom": {"N133": 1.983, "N135": 2.019, "N123": 2.021}, "bond_angles_degrees": [105.5, 107.0, 107.9]}], "end": [{"atom": "N267", "bonds_angstrom": {"H268": 1.018, "H269": 1.024, "Al141": 1.92}, "bond_angles_degrees": [109.2, 123.9, 125.9]}, {"atom": "H268", "bonds_angstrom": {"N267": 1.018}}, {"atom": "H269", "bonds_angstrom": {"N267": 1.024}}, {"atom": "H270", "bonds_angstrom": {"Ga149": 1.543}}, {"atom": "Ga149", "bonds_angstrom": {"H270": 1.543, "N133": 1.967, "N123": 1.992, "N135": 2.012}, "bond_angles_degrees": [102.5, 106.0, 108.5, 108.6, 113.8, 116.6]}]}, "near_atoms_in_HSE06_angstrom": {"start": {"H270": [0.23, 2.28, 0.48], "Ga149": [-0.48, -0.08, -1.5], "N267": [1.22, 2.13, 0.35], "H268": [1.7, 2.82, 0.92], "H269": [1.42, 1.22, 0.76], "O260": [-0.57, -1.17, 1.97], "N135": [-0.07, 1.76, -2.23], "N123": [0.87, -1.31, -2.36], "O152": [0.69, -2.57, 0.03], "Si201": [-0.59, -2.5, 1.0], "N133": [-2.28, -0.58, -2.16], "Al141": [2.57, -0.83, -1.97], "O247": [-1.99, -2.51, 0.21], "O241": [-3.07, 1.14, 0.23], "Ga142": [1.69, 2.23, -1.6], "Ga148": [0.43, -3.11, -1.68], "O243": [-1.58, 3.31, 0.48], "Ga150": [-1.4, 3.05, -1.75], "Ga146": [-2.61, -2.4, -1.49], "Ga147": [-3.55, 0.75, -1.51], "O235": [0.33, 1.9, 3.54], "O223": [2.81, 1.8, 2.7], "O154": [3.95, 1.71, 0.14], "Ga120": [-0.04, 1.72, -4.18], "Si178": [4.08, 1.39, 1.73], "O219": [4.15, -0.19, 1.93], "Ga118": [-2.28, -0.57, -4.1], "O153": [0.53, 4.82, -0.02], "N125": [3.91, -2.06, -2.13], "Si185": [-0.89, 4.87, 0.74], "O259": [3.96, -2.69, 2.05], "H156": [3.51, -4.05, 0.02], "Si197": [5.07, -1.51, 1.88], "Si198": [3.58, -4.12, 2.69], "O229": [5.79, -1.62, 0.45]}, "top, those over 0.1 Å from the start": {"H270": [0.0, 0.0, 0.0], "N267": [2.07, -0.66, 0.14], "H268": [2.11, 0.07, 0.84], "H269": [1.63, -1.51, 0.52], "O260": [-0.62, -1.28, 1.97], "O152": [0.54, -2.79, 0.08], "Si201": [-0.74, -2.64, 1.04], "Al141": [2.56, -0.79, -1.7], "O247": [-2.12, -2.58, 0.24], "Ga142": [1.8, 2.26, -1.88], "Ga150": [-1.36, 3.06, -1.66], "O223": [2.68, 1.78, 2.63], "O154": [3.8, 1.75, 0.07], "Si178": [3.99, 1.5, 1.67], "O219": [4.26, -0.05, 1.92], "O153": [0.57, 4.66, -0.05], "O259": [3.86, -2.57, 2.08]}, "end, those over 0.1 Å from the start": {"H270": [-0.3, 0.09, 0.02], "N267": [2.28, -0.93, 0.21], "H268": [1.54, -0.43, 0.7], "H269": [2.71, -1.61, 0.84], "O152": [0.63, -2.67, 0.06], "Al141": [2.56, -0.84, -1.69], "O241": [-3.19, 1.13, 0.25], "Ga142": [1.78, 2.24, -1.89], "O223": [2.66, 1.75, 2.63], "O154": [3.76, 1.67, 0.06], "Si178": [3.96, 1.49, 1.67], "O219": [4.33, -0.03, 1.99], "O153": [0.56, 4.64, -0.06], "Si185": [-0.84, 4.78, 0.74], "O259": [3.87, -2.53, 2.07], "Si198": [3.56, -4.02, 2.67]}}, "run_times": ["r²SCAN relaxation in our DFT code (266 atoms): 43 s on 16 vCPUs (AMD EPYC).", "r²SCAN single point with a search for lower states in our DFT code, 5 runs (265 to 269 atoms): 146 to 302 s each on 16 vCPUs (AMD EPYC, Intel Xeon, Intel Xeon 6975P-C).", "sketches of the reaction's routes from a model of springs: 5 s on 2 vCPUs (AMD EPYC).", "searches for saddles and their ends with a learned potential, and not DFT (269 atoms): 90 s on one shared H100.", "r²SCAN single point in our DFT code, 2 runs (269 atoms): 106 to 135 s each on 16 vCPUs (AMD EPYC, Intel Xeon).", "r²SCAN relaxation of a reaction's end in our DFT code, 7 runs (265 to 269 atoms): 159 to 601 s each on 16 vCPUs (AMD EPYC, AMD EPYC 9755, Intel Xeon).", "r²SCAN elastic band in our DFT code (269 atoms): 2,109 s on 32 vCPUs (Intel Xeon).", "HSE06 relaxation in our DFT code (266 atoms): 25 s on one H100.", "HSE06 single point with a search for lower states in our DFT code (266 atoms): 35 s on one H200.", "HSE06 relaxation of a reaction's end in our DFT code, 3 runs (265 to 269 atoms): 460 to 734 s each on 32 vCPUs (AMD EPYC, AMD EPYC 9755, Intel Xeon).", "HSE06 elastic band in our DFT code (269 atoms): 7,722 s on 32 vCPUs (AMD EPYC).", "HSE06 single point with a search for lower states in our DFT code, 3 runs (269 atoms): 40 to 42 s each on one H100.", "HSE06 single point with a search for lower states in our DFT code (265 atoms): 1,179 s on 32 vCPUs (Intel Xeon).", "HISS single point with a search for lower states in our DFT code, 4 runs (266 to 269 atoms): 51 to 73 s each on one H100.", "HISS single point with a search for lower states in our DFT code (265 atoms): 2,392 s on 32 vCPUs (Intel Xeon).", "RPBE single point with a search for lower states in our DFT code, 5 runs (265 to 269 atoms): 142 to 262 s each on 16 vCPUs (AMD EPYC, Intel Xeon).", "r²SCAN+rVV10 single point with a search for lower states in our DFT code, 5 runs (265 to 269 atoms): 160 to 434 s each on 16 vCPUs (AMD EPYC, Intel Xeon).", "LC-ωPBE single point with a search for lower states in our DFT code, 3 runs (269 atoms): 78 to 84 s each on one H100.", "LC-ωPBE single point with a search for lower states in our DFT code (266 atoms): 67 s on one H200.", "LC-ωPBE single point with a search for lower states in our DFT code (265 atoms): 6,148 s on 32 vCPUs (Intel Xeon).", "r²SCAN displacements of hydrogen in our DFT code, 3 runs (269 atoms): 722 to 1,182 s each on 16 vCPUs (Intel Xeon)."]}